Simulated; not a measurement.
{"formula": "KZrVF7", "space_group": "Pnna", "property": "electric field gradients and quadrupole couplings", "method": {"name": "r²SCAN+U (U = 1 eV on V)", "program": "dft", "known_error": "In our tests on 74 crystals, none a known magnet or with a U, 83 quadrupole couplings lay typically 10% from the measured ones, but small ones can be far off, and in four salts with nearly degenerate d orbitals Fe's Mössbauer splittings were mostly 1.6 to 3 times too large."}, "notes": ["The gradients are for atoms at rest. Vzz is the tensor's principal value of largest size. A coupling is the size of eQVzz/h, for the isotope's tabulated quadrupole moment Q (Stone, IAEA, INDC(NDS)-0833, 2021). A site's number counts its element's sites in the structure's order.", "The gradients are those of the magnetic state, whose order, uneven filling of the orbitals or slight distortion can give a site a gradient or an asymmetry that the structure's symmetry forbids. Where it makes a site's atoms differ, the largest is given. An NQR line leaves out the hyperfine field of that order, which would split it.", "The remaining notes are on the crystal's structure and ground state.", "In our tests on five chlorides and bromides, the gap in r²SCAN with a U was up to 1.5 eV too narrow. We have tested no fluoride, whose gap may be several eV too narrow.", "r²SCAN+U can choose the wrong magnetic order, or give one to a crystal that really has none."], "caution": "Some of these results are doubtful; see the notes after them.", "values": {"sites": {"K": {"Vzz_1e21_V_per_m2": 2.08, "asymmetry": 0.66, "isotope": "39K", "quadrupole_coupling_size_MHz": 3.03, "highest_NQR_line_MHz": 1.62}, "Zr": {"Vzz_1e21_V_per_m2": -4.73, "asymmetry": 0.9, "isotope": "91Zr", "quadrupole_coupling_size_MHz": 20.1, "highest_NQR_line_MHz": 5.41}, "V": {"Vzz_1e21_V_per_m2": -1.51, "asymmetry": 0.24, "Vzz_axis": "along a", "isotope": "51V", "quadrupole_coupling_size_MHz": 1.9, "highest_NQR_line_MHz": 0.404}, "F1": {"Vzz_1e21_V_per_m2": -5.46, "asymmetry": 0.6}, "F2": {"Vzz_1e21_V_per_m2": 6.51, "asymmetry": 0.64}, "F3": {"Vzz_1e21_V_per_m2": 5.6, "asymmetry": 0.35}, "F4": {"Vzz_1e21_V_per_m2": 4.47, "asymmetry": 0.09}}}, "structure": {"cell": {"a": 11.156, "b": 7.847, "c": 6.413}, "sites": [["K", "4c", 0.25, 0, 0.2291], ["Zr", "4d", 0.594, 0.25, 0.25], ["V", "4d", 0.9028, 0.25, 0.25], ["F", "4d", 0.4149, 0.25, 0.25], ["F", "8e", 0.0444, 0.1846, 0.446], ["F", "8e", 0.1042, 0.0035, 0.8478], ["F", "8e", 0.251, 0.2049, 0.5689]], "relaxed_in": "r²SCAN+U (U = 1 eV on V)", "starting_structure": "a measured one from the Crystallography Open Database"}, "ground_state": {"method": "r²SCAN+U", "program": "dft", "energy_above_hull_meV_per_atom": 7, "magnetic_order": "ferromagnetic", "kind_of_order_is_decided_in_this_method": false}, "notes_on_the_results": {"notes": ["By Löwdin's projections, V's d orbitals hold 3.46 electrons, and dxy + dx²−y² − (dxz + dyz)/2 − dz² is +0.10, with z along the axis of Vzz. These counts move charge from anions to cations, so they compare only between sites with like neighbours, and to about 0.03 electron. A positive imbalance makes Vzz more positive, but uneven p orbitals, which aren't counted, often outweigh it.", "Where the asymmetry is near 1, Vzz's sign and axis say little.", "The remaining notes are on the crystal's structure and ground state.", "The magnetic order is undecided, since the lowest states are too close to rank with confidence."]}, "run_times": {"this_property": ["r²SCAN+U single point with electric field gradients (40 atoms, 72 k-points, spin-polarised): 59 s on 16 vCPUs (AMD EPYC).", "r²SCAN+U single point (40 atoms, 72 k-points, spin-polarised): 79 s on 16 vCPUs (AMD EPYC).", "Together these used 37 vCPU-minutes."]}}